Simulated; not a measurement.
{"formula": "SrCa3Pd2", "space_group": "C2/m", "property": "relaxed structure and formation energy", "method": {"name": "r²SCAN+rVV10", "program": "dft", "known_error": "On layered crystals in our tests, it missed measured formation enthalpies by 0.08 eV per atom and volumes by 1.9% on average. Its competing phases and elements may have used any of our builds. Put on one zero, their energies agreed within 0.13 meV per atom in nine of ten, but about one magnetic run in fifty ended in another state."}, "notes": ["A learned potential took the relaxation's first steps, and DFT finished it. No distortion of lower symmetry was looked for, except any that an order of spins or orbitals brings, so the crystal may be unstable against one.", "The hull is built from a list of measured and predicted phases of these elements, in the same method. Most of those were relaxed by a learned potential and then loosely by DFT, which in a few left the potential's cell as it was.", "In our tests the cohesive energies of 22 transition metals missed by 0.4 eV per atom on average, and a compound carries its elements' errors in proportion.", "The states at the Fermi level are averaged over about 0.1 eV.", "A label such as Ca1 counts that element's sites, in the structure's order.", "Our list of phases has no other structure of this formula, so none was compared."], "caution": "Some of these results are doubtful; see the notes after them.", "values": {"formation_energy_eV_per_atom": -0.456, "energy_above_hull_meV_per_atom": 41, "cohesive_energy_eV_per_atom": 3.37, "band_gap_eV": 0.0, "states_at_fermi_level_per_eV_per_atom": 0.48, "unenhanced_sommerfeld_coefficient_mJ_per_K2_per_mol_of_atoms": 1.12, "density_g_per_cm3": 3.68, "volume_Å3_per_atom": 31.62, "magnetic_order": "none", "dimensions_of_bonding": 2, "is_polar": false, "nearest_neighbours_Å": {"Pd–Pd": 2.82, "Ca–Pd": 2.91, "Sr–Pd": 3.08}, "neighbours": {"Sr": "4 Pd (2 at 3.08, 1 at 3.21 and 1 at 3.28 Å) and 7 Ca at 3.82 to 3.92 Å", "Ca1": "4 Pd (2 at 2.98, 1 at 3.17 and 1 at 3.20 Å), 5 Ca (2 at 3.75, 1 at 3.78 and 2 at 3.84 Å) and 2 Sr at 3.82 Å", "Ca2": "3 Pd (2 at 2.91 and 1 at 2.95 Å), 3 Ca (2 at 3.75 and 1 at 3.78 Å) and 2 Sr at 3.92 Å", "Ca3": "3 Pd (2 at 2.91 and 1 at 3.07 Å), 2 Ca at 3.84 Å and 3 Sr (2 at 3.87 and 1 at 3.88 Å)", "Pd1": "2 Pd at 2.82 Å, 6 Ca at 2.91 to 3.20 Å and 1 Sr at 3.21 Å", "Pd2": "2 Pd at 2.84 Å, 4 Ca (2 at 2.91, 1 at 3.07 and 1 at 3.17 Å) and 3 Sr (2 at 3.08 and 1 at 3.28 Å)"}, "lowest_mixture_of_other_formulas": [{"formula": "Ca3Pd2", "space_group": "R-3", "share_of_atoms": 0.639, "formation_energy_eV_per_atom": -0.592, "structure_is_from": "the Materials Project"}, {"formula": "Sr6Pd", "space_group": "Pnma", "share_of_atoms": 0.194, "formation_energy_eV_per_atom": -0.204, "structure_is_from": "Alexandria"}, {"formula": "Ca7Pd3", "space_group": "Pnma", "share_of_atoms": 0.167, "formation_energy_eV_per_atom": -0.475, "structure_is_by_analogy": true}], "energy_above_that_mixture_meV_per_atom": 41}, "structure": {"cell": {"a": 17.139, "b": 4.345, "c": 12.169, "beta": 123.11}, "sites": [["Sr", "4i", 0.1519, 0, 0.2418], ["Ca", "4i", 0.1628, 0, 0.7523], ["Ca", "4i", 0.4046, 0, 0.0609], ["Ca", "4i", 0.4052, 0, 0.5474], ["Pd", "4i", 0.2298, 0, 0.0544], ["Pd", "4i", 0.2295, 0, 0.5554]], "relaxed_in": "r²SCAN+rVV10", "before_relaxation": {"source": "a calculated one from the Alexandria database", "space_group": "C2/m", "cell": {"a": 17.098, "b": 4.433, "c": 12.213, "beta": 123.47}, "sites": [["Sr", "4i", 0.1503, 0, 0.2408], ["Ca", "4i", 0.1621, 0, 0.7519], ["Ca", "4i", 0.4048, 0, 0.0606], ["Ca", "4i", 0.4054, 0, 0.5477], ["Pd", "4i", 0.2293, 0, 0.0555], ["Pd", "4i", 0.2289, 0, 0.5567]]}}, "notes_on_the_results": {"notes": ["The strongest bonds, judged by their lengths, form layers, and the shortest contact between those is Ca–Ca at 4.00 Å.", "The formation energy is relative to fcc Sr (ferromagnetic in r²SCAN+rVV10, unlike the real metal; the moments lower that metal by about 8 meV per Sr atom), fcc Ca and fcc Pd (ferromagnetic in r²SCAN+rVV10, unlike the real metal; the moments lower that metal by about 10 meV per Pd atom).", "No lower state came from starting with parallel spins.", "The Ca–Ca contact of 4.00 Å isn't counted as a bond, but is at most 5% longer than the bonds in Ca metal, so the crystal's bonding may well be three-dimensional after all."]}, "run_times": {"relaxation_and_ground_state": ["The learned potential PET-MAD, first guess at the structure, which DFT may not use (12 atoms): 17 s on 4 vCPUs (AMD EPYC).", "r²SCAN+rVV10 single point (12 atoms, 30 k-points, spin-polarised): 67 s on 4 vCPUs (AMD EPYC).", "r²SCAN+rVV10 single point, 3 runs (12 atoms, 96 k-points, light settings): from 7 s to 27 s (spin-polarised) on 16 vCPUs (AMD EPYC), summing to 52 s.", "r²SCAN+rVV10 relaxation, 2 runs (12 atoms): 25 s (108 k-points, 6 steps) and 27 s (240 k-points, 5 steps) on 16 vCPUs (AMD EPYC).", "r²SCAN+rVV10 single point with band energies (12 atoms, 135 k-points, bands at 168 k-points): 30 s on 16 vCPUs (AMD EPYC).", "Together these used 41 vCPU-minutes."]}}